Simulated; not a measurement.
{"title": "A matched pair for the selective deposition of Ru: RuO₄, with no inhibitor, on TiN(100) and on Si₃N₄", "precursor": "RuO₄ [ruthenium tetroxide]", "co-reactant": "H₂ [hydrogen]", "series": ["Selective deposition: each precursor, with no inhibitor, on two surfaces. The first is bare TiN(100), and the second is amorphous Si₃N₄ with 4.3 NH₂ and 4.3 NH per nm²"], "method": "Plane-wave PAW DFT, on periodic slabs. Learned potentials quenched any glass and proposed the poses and paths, and r²SCAN+rVV10 refined the lowest, so it gives the structures, bond lengths and charges. The other functionals' energies are single points on those structures, with hybrids only where the slab has a gap. A lower pose or path may exist, and only a few sorts of first reaction were searched.", "known_errors": "Such calculations failed our test of whether they predict a measured selectivity. A kinetic rule, which we fixed beforehand, turned their energies into a call of growth on one surface, on the other, or with no selectivity. It was right for 22 of 50 published cases (44%), where always saying “no selectivity” is right for 25. Of the 25 selective cases it got 6 and had 3 backwards, and it called 9 of the other 25 selective. Where all the functionals agreed it was right for 19 of 38. On 24 further cases it got 11, as does that same guess. This tests the slabs, the energies and that rule together, and says nothing of any one energy's accuracy. The simpler comparisons of rates that are given here weren't tested themselves, and neither they nor the methods' agreement should be read as a forecast of whether or where a film grows. Each surface is one small, ideal patch, which is taken to stay as it is. A rate is that of the most reactive site that was found, however scarce, so a face with few such sites can seem as reactive as one with many. Steps, grain boundaries, dirt, later reactions, the precursor's decomposition in the gas and the growth of nuclei are left out, so a ratio of first steps' rates isn't a film's selectivity. This method's transition states missed our check against measurements: r²SCAN+rVV10 put 18 of 19, mostly of small molecules on silicon and metals, lower against the gas than experiments do, and was off by 0.38 eV on average (76% of their mean size, or 3.7 decades in a rate at 250 °C), and rev-vdW-DF2 by 0.30 eV (59%). A second check judged r²SCAN+rVV10's mean errors by pass marks that we fixed beforehand. Its measurements are mostly of small molecules, and its desorptions mostly of weakly bound ones, near 200 K. The 55 free-energy barriers to desorption from metals were 22% off, mostly too high, which passes, but is no better than guessing one value for all (rev-vdW-DF2 was 30% off, mostly too low, and misses). Without Au and Ag r²SCAN+rVV10's error is 32%, which would miss. The 31 on bare oxides and graphite were 18% off, which passes (rev-vdW-DF2 was 29% off, and misses). The 20 prefactors of desorption were 1.5 decades off, mostly too high, which only just passes, but is no better than guessing one value for all. The 16 free-energy barriers to a first reaction on metals were 26% off, mostly too low, which misses (rev-vdW-DF2 was 26% off, mostly too low, and misses). The 14 free-energy barriers to a layer's decomposition on metals were 51% off, mostly too high, which misses, and is no better than guessing one value for all (rev-vdW-DF2 was 50% off, and misses). The worst was four times too high, in a perfect layer that left its fragments no free site, and 3 more layers gave no value. The 10 chances that a precursor reacts at a collision were 4.2 decades off, too high in 8, which misses, and is no better than guessing one value for all (rev-vdW-DF2 was 4.0 decades off, too high in 8, and misses). About half of those references are our estimates from the dose that saturates a face, whereas the calculation is for its best site. The 12 chances that H₂ or CH₄ reacts at a collision with a metal were 1.6 decades off, too high in 12, which passes (rev-vdW-DF2 was 1.0 decades off, too high in 10, and passes). The 43 full layers' densities were 27% off, which misses. On metals the outcome was right for 42 of 43 molecules that react on heating, and 18 of 27 that leave whole, which misses. Another 5 of its slowest cases hadn't ended. No rate was checked for a precursor of Mo, Ru or Hf, on a native oxide, or for any precursor on a layer. The Si₃N₄ slab isn't in its lowest form. The values here count from the slab as it was prepared, unless they say otherwise.", "definitions": "Energies are electronic ones, in eV, with no zero-point term. A binding energy, a top and a reaction energy count from the surface and the molecule apart, and are negative where they lie lower. A reaction's top is its highest saddle, or what stands in for one, and its products may lie higher still. Its barrier is that top above the whole molecule's bound state, as it's given. No barrier was searched between that state and the gas or a path's start, so the desorption barrier is taken as the binding's size. A reaction's values are those of the site where its path was followed, and its product may lie lower at another. A table of the fastest reaction's rates takes each method's own fastest at each temperature. A star marks what is bound to the surface, and ·H a molecule or ligand that has taken up a hydrogen.", "rates": {"about": "Rates are by transition-state theory, from each named method's energies on r²SCAN+rVV10's structures, with a value for each temperature. The spread is the range of the methods' logarithms. rev-vdW-DF2 and optB88-vdW are close kin, so their agreement shows little. Gases are ideal, with their translation, rigid rotation, symmetry number and spin. Calculated vibrations are r²SCAN+rVV10's harmonic ones, of the whole molecule and of the surface's light atoms that it engages. A small imaginary one counts as real, and any under 50 cm⁻¹ is raised to that. Estimated vibrations come from a rule of ours, which turns a gas's rigid motions into soft vibrations and is fitted to calculated ones, so their prefactors are only typical ones. On 919 calculated states, most of them outside that fit, it misses the free energy's thermal part by 12% on average (about 13-fold in a rate at 280 °C), and by far more with bulky ligands, so it's shifted to match a like calculated state where there is one. Where H₂ meets a precursor's fragment, the estimate for a top or an added product is instead the median of the like calculated ones, which misses those by 7% on average. Every site is taken to cover 0.2 nm², to match the calculated one, to ignore its neighbours and to trap each molecule that strikes it while it's empty. Desorption follows from that by detailed balance. “At once” marks a constant over kT/h, about 10¹³ s⁻¹, where this theory fails and no spread is given. A reaction's rate is how fast an unreacted site is converted for good, if that were its only reaction. A product can fall back until its by-product leaves, or until a further step uses it up, which is assumed to take a second. Only the time that a site spends unreacted is counted, so a rate can exceed that step's. An H atom that splits off an arriving molecule on a metal is assumed not to return. The rate includes the wait for a molecule, so it can't exceed the collisions, and methods that all reach that limit may still differ on the barrier. Tunnelling, other conformers and a weakly bound molecule's free gliding are left out, so the spread isn't the whole error. These are single steps on an ideal face, and not rates of growth.", "celsius": [150, 250, 350], "pressures_Pa": {"precursor": 10, "co-reactant": 100}}, "surfaces": {"TiN(100)": {"is": "bare TiN(100)", "work_function_eV": {"r²SCAN+rVV10": 2.79}}, "Si₃N₄": {"is": "amorphous Si₃N₄ with 4.3 NH₂ and 4.3 NH per nm²", "note": "This is one patch of 1.2 nm² of one glass, whose sites differ from each other and from other patches'. Its top has tetrahedra that share an edge, which may be unusually reactive.", "slab's_band_edges_from_the_vacuum_eV": {"r²SCAN+rVV10": {"highest_filled": -4.53, "lowest_empty": -0.76}, "HSE06-D3(BJ)": {"highest_filled": -5.15, "lowest_empty": -0.75}}}}, "precursor_on_the_clean_surfaces": {"TiN(100)": {"cell": "1.16 nm², 104 atoms before the gas, 3×3 k-points and 540 eV", "doubts": ["Some of these results are doubtful; see the notes after them."], "whole_molecule": {"held_by": "4 bonds between its O and the face's Ti and 1 bond between its Ru and the face's N", "shortest_distances_Å": {"its O to the face's Ti": 1.73, "its Ru to the face's N": 1.98}, "its_most_stretched_bond": "Ru–O, by 22%", "bader_charge_of_the_bound_molecule_e": -2.63, "binding_energy_eV": {"r²SCAN+rVV10": -8.75, "rev-vdW-DF2": -7.29, "optB88-vdW": -7.72, "spread": "1.46 eV (17%)"}, "vibrations": "calculated", "desorption": {"log10_rate_constant_per_second": {"r²SCAN+rVV10": [-85.8, -66.1, -52.7], "rev-vdW-DF2": [-68.4, -51.9, -40.8], "optB88-vdW": [-73.5, -56.1, -44.3], "spread": [17.4, 14.2, 11.9]}}}, "fastest_reaction_by_r²SCAN+rVV10_at_250_C": {"equation": "RuO₄ → RuO₂* + O* + O*, in which further bonds part too", "doubts": ["Some of these results are doubtful; see the notes after them."], "sort": "scission of its Ru–O bond", "lengths_at_its_top_Å": {"Ru–O, parting": 2.93}, "bader_charge_of_the_gas's_atoms_at_its_end_e": -3.13, "barrier_eV": {"r²SCAN+rVV10": 1.77, "rev-vdW-DF2": 1.67, "optB88-vdW": 1.65, "spread": "0.12 eV (7%)"}, "top_eV": {"r²SCAN+rVV10": -6.99, "rev-vdW-DF2": -5.62, "optB88-vdW": -6.07, "spread": "1.37 eV (20%)"}, "reaction_energy_eV": {"r²SCAN+rVV10": -7.85, "rev-vdW-DF2": -6.43, "optB88-vdW": -6.95, "spread": "1.42 eV (18%)"}, "vibrations": "calculated", "notes_on_the_results": {"doubts": ["By r²SCAN+rVV10 at 250 °C its product mostly falls back, so its rate rests on the assumed further step, and would be higher if that is quicker.", "One of its bonds parts where no saddle was located, so its saddle is that of another stage.", "Bonds other than its own changed too, and the energies include that."]}}, "notes_on_the_results": {"doubts": ["The bound molecule has a bond far longer than in the gas (Ru–O, by 22%), so it's only loosely called whole."]}}, "Si₃N₄": {"cell": "1.16 nm², 105 atoms before the gas, 1×1 k-points and 540 eV", "doubts": ["Some of these results are doubtful; see the notes after them."], "whole_molecule": {"held_by": "2 bonds between its O and the face's Si and 2 bonds between its Ru and the face's N", "shortest_distances_Å": {"its O to the face's Si": 1.71, "its Ru to the face's N": 2.25}, "its_most_stretched_bond": "Ru–O, by 12%", "bader_charge_of_the_bound_molecule_e": -1.37, "binding_energy_eV": {"r²SCAN+rVV10": -1.02, "rev-vdW-DF2": -0.7, "optB88-vdW": -0.89, "HSE06-D3(BJ)": -0.78, "spread": "0.32 eV (31%)"}, "vibrations": "calculated", "desorption": {"log10_rate_constant_per_second": {"r²SCAN+rVV10": [6.9, 9.0, 10.4], "rev-vdW-DF2": [10.8, 12.2, 13.1], "optB88-vdW": [8.5, 10.3, 11.5], "HSE06-D3(BJ)": [9.8, 11.4, 12.4], "spread": [3.9, 3.2, 2.7]}}}, "fastest_reaction_by_r²SCAN+rVV10_at_250_C": {"equation": "RuO₄ → RuO₄*, with new covalent bonds", "doubts": ["Some of these results are doubtful; see the notes after them."], "sort": "a reaction in which the face's Si–N bond parts", "lengths_at_its_top_Å": {"Si–N, parting": 2.58, "O–N, forming": 2.94, "O–Si, forming": 3.66}, "bader_charge_of_the_gas's_atoms_at_its_end_e": -1.26, "barrier_eV": {"r²SCAN+rVV10": 1.43, "rev-vdW-DF2": 1.03, "optB88-vdW": 1.08, "HSE06-D3(BJ)": 1.33, "spread": "0.40 eV (28%)"}, "top_eV": {"r²SCAN+rVV10": 0.4, "rev-vdW-DF2": 0.33, "optB88-vdW": 0.19, "HSE06-D3(BJ)": 0.55, "spread": "0.36 eV (90%)"}, "reaction_energy_eV": {"r²SCAN+rVV10": -1.44, "rev-vdW-DF2": -0.91, "optB88-vdW": -1.12, "HSE06-D3(BJ)": -1.99, "spread": "1.08 eV (75%)"}, "vibrations": "calculated and estimated", "notes_on_the_results": {"doubts": ["Its top has no imaginary vibration among the atoms that were moved, so it's very flat, or needs more of the face to move.", "Its reaction energy is that of a lower form of the product, to which no way was calculated."]}}, "other_reactions": [{"equation": "N–H* + RuO₄ → N–RuO₃(OH)*", "doubts": ["Some of these results are doubtful; see the notes after them."], "r²SCAN+rVV10": {"top_eV": 0.21, "reaction_energy_eV": -0.33}, "notes_on_the_results": {"doubts": ["At 250 °C its product mostly falls back.", "The total spin changes on its way, and that crossing wasn't calculated.", "A path with a saddle 0.94 eV lower was passed over, for its poorer product or its other stages."]}}], "notes_on_the_results": {"doubts": ["In r²SCAN+rVV10 both the bound molecule and the face have gained spin, so an electron has probably moved between them, and the binding includes that.", "D3's coefficients for Ru switch near these structures, by a step of about 0.11 eV for each such atom, so HSE06-D3(BJ)'s values are less sure.", "The program warned of the electronic state or energy of the bound molecule (changed order)."]}}}, "co_reactant_on_the_clean_surface": {"TiN(100)": {"cell": "1.16 nm², 104 atoms before the gas, 3×3 k-points and 510 eV", "whole_molecule": {"held_by": "no bond or hydrogen bond, going by distances", "shortest_distances_Å": {"its H to the face's Ti": 2.24}, "bader_charge_of_the_bound_molecule_e": -0.02, "binding_energy_eV": {"r²SCAN+rVV10": -0.18, "rev-vdW-DF2": -0.12, "optB88-vdW": -0.13, "spread": "0.06 eV (33%)"}, "vibrations": "calculated", "desorption": {"log10_rate_constant_per_second": {"r²SCAN+rVV10": ["at once", "at once", "at once"], "rev-vdW-DF2": ["at once", "at once", "at once"], "optB88-vdW": ["at once", "at once", "at once"]}}}, "fastest_reaction_by_r²SCAN+rVV10_at_250_C": {"equation": "H₂ → H* + H*, on the face's metal atoms", "doubts": ["Some of these results are doubtful; see the notes after them."], "sort": "scission of its H–H bond on the face's metal atoms", "lengths_at_its_top_Å": {"H–H, parting": 1.4}, "bader_charge_of_the_gas's_atoms_at_its_end_e": -1.01, "barrier_eV": {"r²SCAN+rVV10": 1.18, "rev-vdW-DF2": 1.27, "optB88-vdW": 1.26, "spread": "0.09 eV (8%)"}, "top_eV": {"r²SCAN+rVV10": 1.01, "rev-vdW-DF2": 1.16, "optB88-vdW": 1.13, "spread": "0.15 eV (15%)"}, "reaction_energy_eV": {"r²SCAN+rVV10": 0.34, "rev-vdW-DF2": 0.64, "optB88-vdW": 0.52, "spread": "0.30 eV (88%)"}, "vibrations": "calculated", "log10_prefactor_per_second_at_250_C": 12.2, "notes_on_the_results": {"doubts": ["By r²SCAN+rVV10 at 250 °C its H could return within a second, so its rate holds only if that H is carried off."]}}, "log10_rate_of_the_fastest_reaction_per_site_per_second": {"r²SCAN+rVV10": [-7.3, -5.1, -3.6], "rev-vdW-DF2": [-9.1, -6.6, -4.8], "optB88-vdW": [-8.8, -6.3, -4.6], "spread": [1.8, 1.5, 1.2]}, "other_reactions": [{"equation": "H₂ → H* + H*, with one H going to the face's N", "r²SCAN+rVV10": {"top_eV": 0.68, "reaction_energy_eV": 0.59}, "notes_on_the_results": {"doubts": ["At 250 °C its product mostly falls back."]}}]}}, "co_reactant_on_what_the_precursor_leaves_at_250_C": {"Si₃N₄": {"cell": "1.16 nm², 110 atoms before the gas, 1×1 k-points and 540 eV", "doubts": ["Some of these results are doubtful; see the notes after them."], "whole_molecule": {"held_by": "no bond or hydrogen bond, going by distances", "shortest_distances_Å": {"its H to the face's O": 2.57}, "bader_charge_of_the_bound_molecule_e": 0.0, "binding_energy_eV": {"r²SCAN+rVV10": -0.09, "rev-vdW-DF2": -0.08, "optB88-vdW": -0.11, "HSE06-D3(BJ)": -0.1, "spread": "0.03 eV"}, "vibrations": "calculated", "desorption": {"log10_prefactor_per_second_at_250_C": 12.9, "log10_rate_constant_per_second": {"r²SCAN+rVV10": [12.9, 12.9, 12.9], "rev-vdW-DF2": ["at once", 13.0, 13.0], "optB88-vdW": [12.7, 12.7, 12.7], "HSE06-D3(BJ)": [12.8, 12.8, 12.8], "spread": [null, 0.3, 0.3]}}}, "fastest_reaction_by_r²SCAN+rVV10_at_250_C": {"equation": "RuO₂(μ-O)₂* + H₂ → (RuO₂(μ-O)₂·H₂)*, with its H–H bond parted", "doubts": ["Some of these results are doubtful; see the notes after them."], "sort": "addition of its H–H to the fragment's oxygen", "lengths_at_its_top_Å": {"H–H, parting": 0.83, "H–O, forming": 1.44}, "bader_charge_of_the_gas's_atoms_at_its_end_e": 1.12, "barrier_eV": {"r²SCAN+rVV10": 0.73, "rev-vdW-DF2": 0.54, "optB88-vdW": 0.62, "HSE06-D3(BJ)": 0.82, "spread": "0.28 eV (38%)"}, "top_eV": {"r²SCAN+rVV10": 0.64, "rev-vdW-DF2": 0.45, "optB88-vdW": 0.5, "HSE06-D3(BJ)": 0.72, "spread": "0.27 eV (42%)"}, "reaction_energy_eV": {"r²SCAN+rVV10": -2.18, "rev-vdW-DF2": -2.0, "optB88-vdW": -1.95, "HSE06-D3(BJ)": -2.78, "spread": "0.83 eV (38%)"}, "vibrations": "calculated", "log10_prefactor_per_second_at_250_C": 10.3, "notes_on_the_results": {"doubts": ["The total spin changes on its way, and that crossing wasn't calculated."]}}, "log10_rate_of_the_fastest_reaction_per_site_per_second": {"r²SCAN+rVV10": [-4.6, -3.1, -2.0], "rev-vdW-DF2": [-2.4, -1.3, -0.5], "optB88-vdW": [-3.0, -1.8, -0.9], "HSE06-D3(BJ)": [-5.6, -3.9, -2.7], "spread": [3.2, 2.6, 2.2]}, "other_reactions": [{"equation": "RuO₂(μ-O)₂* + H₂ → RuHO(OH)(μ-O)₂*", "doubts": ["Some of these results are doubtful; see the notes after them."], "r²SCAN+rVV10": {"top_eV": 0.76, "reaction_energy_eV": -0.39}, "notes_on_the_results": {"doubts": ["At 250 °C its product mostly falls back.", "The total spin changes on its way, and that crossing wasn't calculated.", "Its reaction energy is that of a lower form of the product, to which no way was calculated."]}}], "notes_on_the_results": {"doubts": ["D3's coefficients for Ru switch near these structures, by a step of about 0.11 eV for each such atom, so HSE06-D3(BJ)'s values are less sure."]}}}, "comparison": {"about": "These are calculated steps on ideal slabs, and no forecast of whether or where a film grows, even where the methods agree. A rule that we built on such steps called 22 of 50 published cases of selective deposition rightly (44%), where always saying “no selectivity” gets 25. What follows comes from the same states as the rates above. The precursor's uptake is how often an empty site gains it for at least a second. Where the bound molecule stays that long, every collision is assumed to count, less any that a calculated saddle before that state turns back. Otherwise it's the collisions times the chance of its likeliest reaction that leaves its central atom there. It has a range where a product can fall back or carry that atom off, or where the whole molecule, if it ignored its neighbours, would fill most sites but leaves within a second, as the further step that uses that state up takes a second or no time. Where r²SCAN+rVV10 has a by-product leave within that second, its calculated exit is the further step, and gives no range.", "log10_of_the_precursor's_uptake_on_TiN(100)_over_that_on_Si₃N₄": {"r²SCAN+rVV10": ["7.5 to 10.4", "6.9 to 9.2", "6.4 to 8.4"], "rev-vdW-DF2": [9.5, 9.0, "7.8 to 10.1"], "optB88-vdW": [7.9, 7.3, "6.7 to 8.4"], "spread": [2.5, 2.1, 1.7]}, "at_250_C": "By r²SCAN+rVV10, on TiN(100) the precursor binds by 8.8 eV and stays, and is assumed to be taken up at every collision, which is an upper limit, as any barrier on its way in is left out. On TiN(100) its bound state already has a bond far longer than in the gas, and so is partly reacted. On Si₃N₄ the precursor is taken up by reacting (RuO₄ → RuO₄*, with new covalent bonds), at about 10^-5 s⁻¹, or at about 10^-3 s⁻¹ if the product of another path (N–H* + RuO₄ → N–RuO₃(OH)*), which can fall back, is used up at once. Its calculated uptake is at least tenfold faster on TiN(100) by all 3 methods."}, "run_times": {"about": "Measured hours of all the calculations that this pair draws on, most of which other records share. A card is a GPU.", "programs": ["dft", "dft", "PET-MAD-S 1.6.0", "simple-dftd3 1.7"], "r²SCAN+rVV10": {"core_hours": 523.41}, "rev-vdW-DF2": {"core_hours": 31.22}, "optB88-vdW": {"core_hours": 29.7}, "HSE06-D3(BJ)": {"core_hours": 15.49, "card_hours": 0.09}, "ωB97M-V": {"card_hours": 0.01}, "searches, and other runs": {"core_hours": 133.38, "card_hours": 0.08}}}